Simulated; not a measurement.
{"formula": "KLiTlBr3", "space_group": "P2_1/m", "property": "refractive index and optical absorption", "method": {"name": "r²SCAN+rVV10 by independent particles, moved to HSE06's gap, without excitons, local fields, phonons or spin–orbit coupling", "program": "dft", "known_error": "In our tests on 54 crystals with direct gaps over 1.2 eV, it missed the refractive index measured below the gap by 3% on average, while Abbe numbers were about a quarter too high, and absorption near the edge was often only half the measured."}, "notes": ["If p, d or f levels of Tl form a band edge, spin–orbit coupling mixes them, which can brighten a weak or forbidden transition, though not one that parity forbids, and can shrink the spread between polarisations.", "The onsets share the error of HSE06's gap. In our tests on ten halides of Tl or Pb, HSE06 without spin–orbit coupling missed the measured gap by 0.3 eV on average, either way.", "In our tests on five halides of Tl or Pb, HSE06's gap with the coupling was 0.4 to 1.0 eV narrower than the measured one.", "Coordinates of k are in the reciprocal axes of the conventional cell.", "The remaining notes are on the crystal's structure and ground state.", "Without spin–orbit coupling, the gap in r²SCAN+rVV10 of a halide of Tl or Pb is typically about 10% too narrow.", "With spin–orbit coupling a gap in r²SCAN+rVV10 is usually too narrow, so it needn't be nearer the real one than the gap without."], "caution": "Some of these results are doubtful; see the notes after them.", "structure": {"cell": {"a": 9.802, "b": 4.296, "c": 9.677, "beta": 94.33}, "sites": [["K", "2e", 0.1458, 0.25, 0.1869], ["Li", "2e", 0.0923, 0.25, 0.5918], ["Tl", "2e", 0.6254, 0.25, 0.1865], ["Br", "2e", 0.1128, 0.25, 0.846], ["Br", "2e", 0.6188, 0.25, 0.8681], ["Br", "2e", 0.8356, 0.25, 0.5234]], "relaxed_in": "r²SCAN+rVV10", "starting_structure": "a calculated one from the Alexandria database"}, "values": {"refractive_index_at_long_wavelengths": 1.79, "electronic_permittivity": 3.2, "refractive_index_at_589_nm": 1.84, "refractive_index_at_589_nm_by_polarisation": {"at 20° from c": 1.81, "along b": 1.83, "at 25° from a": 1.87}, "birefringence_at_long_wavelengths": 0.044, "birefringence_at_589_nm": 0.051, "abbe_number": 24, "onset_of_direct_absorption_at_1_per_μm_eV": 4.67, "onset_above_band_gap_eV": 0.25, "onset_of_direct_absorption_at_10_per_μm_eV": 4.96, "direct_absorption_at_589_nm_per_μm": 0, "efficiency_of_an_ideal_solar_cell_0.5_μm_thick_by_direct_absorption_percent": 0.0}, "ground_state": {"method": "r²SCAN+rVV10", "program": "dft", "energy_above_hull_meV_per_atom": 46, "magnetic_order": "none"}, "notes_on_the_results": {"notes": ["Every transition is moved up by 0.52 eV, which makes the least direct gap 4.43 eV, as in HSE06. That is also its band gap, to within 0.02 eV.", "The transition across r²SCAN+rVV10's least direct gap, at the zone-boundary point k = (0.5, 0, −0.5), is forbidden or nearly so: its Kane energy 2|p|²/m is under 0.01 eV. The first transition at that point whose mean Kane energy is 1 eV or more lies 0.68 eV higher.", "Some polarisation reaches 1 per μm at 4.64 eV, and at 4.85 eV all of them do, a spread of 0.21 eV. The first polarisation lies at 31° from a and the last at 44° from c, 81° apart.", "Up to 11 eV, the mean ε₂, smoothed by 0.1 eV, has peaks of 4.8 at 6.7 eV, 3.7 at 7.3 eV and 3.6 at 8.8 eV.", "Spin–orbit coupling, which is left out, narrows the least direct gap by 0.24 eV, and may move the onsets by as much."]}, "run_times": {"this_property": ["HSE06 single point with band energies (12 atoms, 12 k-points, bands at 6 k-points): 25 s on 16 vCPUs (Intel Xeon).", "r²SCAN+rVV10 single point with independent-particle optics (12 atoms, 48 k-points, 116 bands, k·p interpolation between the k-points): 1.9 min on 4 vCPUs (Intel Xeon).", "r²SCAN+rVV10 single point with independent-particle optics (12 atoms, 48 k-points, 1 k-point for the optics, 33 empty bands): 50 s on 4 vCPUs (Intel Xeon).", "Together these used 18 vCPU-minutes."]}}